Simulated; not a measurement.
{"formula": "Nb2Ir2GeSi", "space_group": "Pm", "property": "spin–orbit splittings at the band edges", "method": {"name": "r²SCAN with spin–orbit coupling", "program": "dft", "known_error": "In our tests on 11 semiconductors with no atom heavier than tellurium, r²SCAN's split-off energies were typically 5% under the measured ones (in Carrier and Wei, arXiv:cond-mat/0403409), while its gaps are usually too narrow, and its spin splittings have had only one test against measurement (Sakano et al., arXiv:1205.3005)."}, "notes": ["The bands, and so the gap, were made self-consistent with spin–orbit coupling, with no atom moved.", "Coordinates of k are in the reciprocal axes of the conventional cell.", "The remaining notes are on the crystal's structure and ground state.", "In an intermetallic compound, boride, carbide or silicide of a transition metal, the gap in r²SCAN can be too wide as well as too narrow."], "structure": {"cell": {"a": 10.31, "b": 4.208, "c": 10.312, "beta": 109.46}, "sites": [["Nb", "1a", 0, 0, 0], ["Nb", "1a", 0.2485, 0, 0.7506], ["Nb", "1a", 0.4975, 0, 0.497], ["Nb", "1a", 0.7507, 0, 0.2496], ["Nb", "1b", 0.1243, 0.5, 0.3738], ["Nb", "1b", 0.3743, 0.5, 0.1236], ["Nb", "1b", 0.6254, 0.5, 0.8754], ["Nb", "1b", 0.8725, 0.5, 0.6242], ["Ir", "1a", 0.0011, 0, 0.2474], ["Ir", "1a", 0.2468, 0, 0.9997], ["Ir", "1a", 0.4993, 0, 0.7495], ["Ir", "1a", 0.7447, 0, 0.4958], ["Ir", "1b", 0.1228, 0.5, 0.6282], ["Ir", "1b", 0.3731, 0.5, 0.3694], ["Ir", "1b", 0.6287, 0.5, 0.1276], ["Ir", "1b", 0.8771, 0.5, 0.8773], ["Ge", "1a", 0.5, 0, 0.0001], ["Ge", "1a", 0.7491, 0, 0.7492], ["Ge", "1a", 0.9986, 0, 0.4994], ["Ge", "1b", 0.3734, 0.5, 0.6237], ["Si", "1a", 0.2491, 0, 0.2482], ["Si", "1b", 0.1237, 0.5, 0.875], ["Si", "1b", 0.6237, 0.5, 0.3731], ["Si", "1b", 0.8757, 0.5, 0.1248]], "relaxed_in": "r²SCAN", "starting_structure": "a calculated one from the Open Quantum Materials Database"}, "values": {"r²SCAN_gap_without_the_coupling_eV": 0.74, "r²SCAN_gap_with_the_coupling_eV": 0.72, "valence_top_at": "zone-boundary point k = (0.5, 0.5, −0.5)", "conduction_bottom_at": "zone-boundary point k = (0, 0.5, 0)", "valence_spin_splitting_meV": 0, "valence_spin_splitting_coefficient_α_eV_Å": "under 0.05", "conduction_spin_splitting_meV": 0, "conduction_spin_splitting_coefficient_α_eV_Å": 0.06}, "ground_state": {"method": "r²SCAN", "program": "dft", "energy_above_hull_meV_per_atom": 45, "magnetic_order": "none"}, "notes_on_the_results": {"notes": ["Without the coupling, neither edge is a threefold level that lies clear of the other bands, so no split-off energy is given.", "Spins at the valence edge: the band's two branches lie within 1 meV of each other. Near the zone-boundary point k = (0.5, 0.5, −0.5) they have no splitting that is linear in k, or one with a coefficient under 0.05 eV Å. The fit gives about 0.033, which is too small to be resolved here.", "Spins at the conduction edge: the band's two branches lie within 1 meV of each other. Near the zone-boundary point k = (0, 0.5, 0) they part by 2αk, with a linear coefficient α of 0.06 eV Å across [1 0 1] and next to nothing along it. The spins turn the opposite way to k as k goes round the point, in Dresselhaus's pattern. Their component along any one axis makes up at most 55% of their squared length, with each direction of k weighted by its splitting squared. Rashba's pattern makes up 0% of the spins' squared length, with the same weights."]}, "run_times": {"this_property": ["r²SCAN+SOC single point with band energies (24 atoms, 40 k-points, with a search for the band edges over many further k-points): 4.8 min on 16 vCPUs (Intel Xeon)."]}}